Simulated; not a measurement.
{"series": "The residual resistivity of amorphous Ta–N–O with about 25 at.% O", "what_changes": "the share of N, in place of Ta", "about": "These values are gathered from the members' own records, and the series may have further members that aren't given here. A pair of members is compared in the methods that have both. The methods disagree on it if two put it in opposite orders, each by more than any stated margin, and it's otherwise too close to tell if one is within that margin. Signs are counted likewise. A percentage is null where the mean size is within the margin. Agreement between methods doesn't show that they're right.", "quantities": [{"quantity": "the residual resistivity, in µΩ·cm", "methods_and_checks": ["The Kubo–Greenwood formula on plane-wave DFT in VASP, with our own extrapolation from an added scattering rate η to none, in three glasses of about 140 atoms that a learned potential quenched, with their atoms at rest after relaxations by a learned potential and then PBEsol. The cells' scatter leaves a value unsure by several per cent or more, in all the methods alike, so close members' order is unsure. We haven't tested the size of the glass's cell, or the speed of its quench. This method missed its lab check on glasses. r²SCAN (or PBEsol, for one with moments) was off by a factor of 1.5 on average, where our limit for passing is 1.35, against the measured resistivities of 14 amorphous alloys of transition metals with Si, Al or N. It was too low for 12 of them, and sevenfold too low for the richest in Si. It also put two of Ti with Si in the wrong order, among three pairs that differ only in composition. All were of two elements, only one had N, and none had Cu, Ru, Rh, Ir, B, C, O or two transition metals."], "members": [{"member": "15.0 at.% N", "note": "Above about 300 µΩ·cm, localisation and the functionals' too small gaps matter, so the true value may be far higher.", "r²SCAN": 317.0, "PBEsol": 285.0, "LDA": 279.0}, {"member": "30.0 at.% N", "note": "Above about 300 µΩ·cm, localisation and the functionals' too small gaps matter, so the true value may be far higher.", "r²SCAN": 565.0, "PBEsol": 502.0, "LDA": 494.0}], "agreement": {"margin": 10.0, "all methods": {"on_each_member's_sign": {"agree": 2, "disagree": 0}, "on_each_pair's_order": {"agree": 1, "disagree": 0}}, "PBEsol against r²SCAN": {"on_each_member's_sign": {"agree": 2, "disagree": 0}, "on_each_pair's_order": {"agree": 1, "disagree": 0}, "mean_difference": -47.5, "mean_absolute_difference_as_percent_of_the_mean_size": 10.8, "mean_absolute_difference_in_changes_between_members_as_percent_of_their_mean_size": 12.5}, "LDA against r²SCAN": {"on_each_member's_sign": {"agree": 2, "disagree": 0}, "on_each_pair's_order": {"agree": 1, "disagree": 0}, "mean_difference": -54.5, "mean_absolute_difference_as_percent_of_the_mean_size": 12.4, "mean_absolute_difference_in_changes_between_members_as_percent_of_their_mean_size": 13.3}}}]}